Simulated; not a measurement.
{"formula": "Ba3Nb2S7", "space_group": "I4/mmm", "property": "relaxed structure and formation energy", "method": {"name": "r²SCAN+rVV10", "program": "dft", "known_error": "On compounds with a large volume per atom in our tests, it missed measured formation enthalpies by 0.06 eV per atom and volumes by 1.7% on average. Its competing phases and elements may have used any of our builds. Put on one zero, their energies agreed within 0.13 meV per atom in nine of ten, but about one magnetic run in fifty ended in another state."}, "notes": ["A learned potential took the relaxation's first steps, and DFT finished it. No distortion of lower symmetry was looked for, except any that an order of spins or orbitals brings, so the crystal may be unstable against one.", "The hull is built from a list of measured and predicted phases of these elements, in the same method. Most of those were relaxed by a learned potential and then loosely by DFT, which in a few left the potential's cell as it was.", "In our tests the cohesive energies of 22 transition metals missed by 0.4 eV per atom on average, and a compound carries its elements' errors in proportion.", "The states at the Fermi level are averaged over about 0.1 eV.", "A label such as Ba1 counts that element's sites, in the structure's order.", "The formation energy is relative to bcc Ba, bcc Nb and orthorhombic S₈.", "Our list of phases has no other structure of this formula, so none was compared."], "structure": {"cell": {"a": 4.822, "c": 25.423}, "sites": [["Ba", "2a", 0, 0, 0], ["Ba", "4e", 0, 0, 0.1831], ["Nb", "4e", 0, 0, 0.4042], ["S", "2b", 0, 0, 0.5], ["S", "4e", 0, 0, 0.3042], ["S", "8g", 0, 0.5, 0.0956]], "relaxed_in": "r²SCAN+rVV10", "before_relaxation": {"source": "a calculated one from the Alexandria database", "space_group": "I4/mmm", "cell": {"a": 4.881, "c": 25.597}, "sites": [["Ba", "2a", 0, 0, 0], ["Ba", "4e", 0, 0, 0.1823], ["Nb", "4e", 0, 0, 0.4036], ["S", "2b", 0, 0, 0.5], ["S", "4e", 0, 0, 0.3044], ["S", "8g", 0, 0.5, 0.0958]]}}, "values": {"formation_energy_eV_per_atom": -1.868, "energy_above_hull_meV_per_atom": 16, "cohesive_energy_eV_per_atom": 5.35, "band_gap_eV": 0.0, "states_at_fermi_level_per_eV_per_atom": 0.23, "unenhanced_sommerfeld_coefficient_mJ_per_K2_per_mol_of_atoms": 0.53, "density_g_per_cm3": 4.62, "volume_Å3_per_atom": 24.63, "magnetic_order": "none", "dimensions_of_bonding": 3, "is_polar": false, "nearest_neighbours_Å": {"Nb–S": 2.41, "Ba–S": 3.08}, "neighbours": {"Ba1": "12 S (4 at 3.41 and 8 at 3.42 Å) [BaS₁₂ cuboctahedron]", "Ba2": "9 S (1 at 3.08, 4 at 3.28 and 4 at 3.42 Å)", "Nb": "6 S (4 at 2.41, 1 at 2.44 and 1 at 2.54 Å) [NbS₆ octahedron]", "S1": "2 Nb at 2.44 Å (180° apart) and 4 Ba at 3.41 Å", "S2": "1 Nb at 2.54 Å and 5 Ba (1 at 3.08 and 4 at 3.42 Å)", "S3": "2 Nb at 2.41 Å (180° apart) and 4 Ba (2 at 3.28 and 2 at 3.42 Å)"}, "lowest_mixture_of_other_formulas": [{"formula": "Ba8Nb7S24", "space_group": "P2_1/c", "share_of_atoms": 0.5, "formation_energy_eV_per_atom": -1.746, "structure_is_from": "the Materials Project"}, {"formula": "BaNb3S6", "space_group": "P6_3/mcm", "share_of_atoms": 0.256, "formation_energy_eV_per_atom": -1.616, "structure_is_by_analogy": true}, {"formula": "BaS", "space_group": "Fm-3m", "share_of_atoms": 0.244, "formation_energy_eV_per_atom": -2.448, "structure_is_from": "the Materials Project"}], "energy_above_that_mixture_meV_per_atom": 16}, "notes_on_the_results": {"notes": ["Through its 12 S, Ba1 shares faces with 6 Ba and 8 Nb, and corners with 12 Ba. Through its 9 S, Ba2 shares faces with 5 Ba and 4 Nb, edges with 4 Ba, and corners with 8 Ba and 1 Nb. Through its 6 S, Nb shares faces with 8 Ba, and corners with 1 Ba and 5 Nb (Nb–S–Nb 180°).", "The relaxed crystal is itself among the listed phases, one from Alexandria.", "No lower state came from starting with parallel or opposed spins. The first, coarse run had moments, which died in the relaxation."]}, "run_times": {"relaxation_and_ground_state": ["The learned potential PET-MAD, first guess at the structure, which DFT may not use (12 atoms): 11 s on 4 vCPUs (Intel Xeon).", "r²SCAN+rVV10 single point, 9 runs (12 atoms): from 10 s (128 k-points, light settings) to 27 s (288 k-points) on 4 vCPUs (AMD EPYC), summing to 2.5 min.", "r²SCAN+rVV10 single point, 4 runs (24 atoms, spin-polarised, light settings): from 12 s (50 k-points) to 18 s (100 k-points) on 16 vCPUs (AMD EPYC), summing to 61 s.", "r²SCAN+rVV10 relaxation, 3 runs (12 atoms): from 15 s (288 k-points, 4 steps) to 23 s (128 k-points, spin-polarised, 6 steps) on 16 vCPUs (AMD EPYC), summing to 57 s.", "r²SCAN+rVV10 single point with band energies (12 atoms, 144 k-points, bands at 87 k-points): 12 s on 16 vCPUs (AMD EPYC).", "Together these used 45 vCPU-minutes."]}}